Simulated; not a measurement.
{"formula": "LiBiF6", "space_group": "R-3", "property": "infrared spectrum", "method": {"name": "r²SCAN, from the harmonic vibrations at Γ and the Born charges", "program": "dft", "known_error": "In our tests of r²SCAN on 200 measured infrared and Raman lines of 41 crystals, half of the frequencies were within 1.6% and nine in ten within 7%, soft ones worst, but no intensity was compared with a measurement."}, "notes": ["By symmetry, the optical modes are 3Ag + 3Eg, seen in Raman spectra alone; and 4Au + 4Eu, seen in infrared spectra alone.", "Only a few kinds of bond are examined in naming a mode's motion, so it may also stretch others.", "The lines are at their harmonic, transverse frequencies. Stability away from Γ wasn't calculated. Intensities are areas, averaged over directions and for a mole of the formula as it's written. A relative one has the largest as 100, and is null where symmetry forbids the line. Brackets give the direction of the field that is absorbed. Only the main shares of the kinetic energy are given.", "The values leave out spin–orbit coupling.", "The remaining notes are on the crystal's structure and ground state.", "The gap of a halide in r²SCAN is typically 25 to 35% too narrow, by our tests."], "caution": "Some of these results are doubtful; see the notes after them.", "values": {"infrared_active_lines": 8, "strongest_line_cm-1": 320, "its_intensity_km_per_mol": 472, "total_intensity_km_per_mol": 1750, "highest_polar_longitudinal_frequency_cm-1": 601, "lines": [{"frequency_cm-1": 112, "symmetry": "Eg", "relative_intensity": null, "raman_active": true, "kinetic_energy": "F 100%", "motion": "turns BiF₆ groups"}, {"frequency_cm-1": 140, "symmetry": "Eu (⊥ c)", "relative_intensity": 9, "raman_active": false, "kinetic_energy": "F 97%", "motion": "bends BiF₆ groups"}, {"frequency_cm-1": 159, "symmetry": "Ag", "relative_intensity": null, "raman_active": true, "kinetic_energy": "F 100%", "motion": "turns BiF₆ groups"}, {"frequency_cm-1": 181, "symmetry": "Au (∥ c)", "relative_intensity": 31, "raman_active": false, "kinetic_energy": "F 79%, Bi 19%", "motion": "bends BiF₆ groups"}, {"frequency_cm-1": 192, "symmetry": "Au (∥ c)", "relative_intensity": 5, "raman_active": false, "kinetic_energy": "F 94%", "motion": "bends BiF₆ groups"}, {"frequency_cm-1": 199, "symmetry": "Eu (⊥ c)", "relative_intensity": 44, "raman_active": false, "kinetic_energy": "F 73%, Bi 20%", "motion": "bends BiF₆ groups"}, {"frequency_cm-1": 242, "symmetry": "Eg", "relative_intensity": null, "raman_active": true, "kinetic_energy": "F 100%", "motion": "bends BiF₆ groups"}, {"frequency_cm-1": 249, "symmetry": "Ag", "relative_intensity": null, "raman_active": true, "kinetic_energy": "F 100%", "motion": "bends BiF₆ groups"}, {"frequency_cm-1": 320, "symmetry": "Eu (⊥ c)", "relative_intensity": 100, "raman_active": false, "kinetic_energy": "Li 90%"}, {"frequency_cm-1": 326, "symmetry": "Au (∥ c)", "relative_intensity": 51, "raman_active": false, "kinetic_energy": "Li 91%"}, {"frequency_cm-1": 502, "symmetry": "Eg", "relative_intensity": null, "raman_active": true, "kinetic_energy": "F 100%", "motion": "stretches Bi–F antisymmetrically"}, {"frequency_cm-1": 547, "symmetry": "Eu (⊥ c)", "relative_intensity": 87, "raman_active": false, "kinetic_energy": "F 88%", "motion": "stretches Bi–F antisymmetrically"}, {"frequency_cm-1": 549, "symmetry": "Au (∥ c)", "relative_intensity": 43, "raman_active": false, "kinetic_energy": "F 86%", "motion": "stretches Bi–F antisymmetrically"}, {"frequency_cm-1": 562, "symmetry": "Ag", "relative_intensity": null, "raman_active": true, "kinetic_energy": "F 100%", "motion": "stretches Bi–F symmetrically"}]}, "structure": {"cell": {"a": 5.113, "c": 14.006}, "sites": [["Li", "3a", 0, 0, 0], ["Bi", "3b", 0, 0, 0.5], ["F", "18f", 0.0001, 0.3627, 0.7505]], "relaxed_in": "r²SCAN", "starting_structure": "a calculated one from the Materials Project"}, "ground_state": {"method": "r²SCAN", "program": "dft", "energy_above_hull_meV_per_atom": 0, "magnetic_order": "none"}, "notes_on_the_results": {"notes": ["The second strongest line, at 547 cm⁻¹, is 87% as strong as the strongest, so a small error could make them change places.", "The Born charges, as means over directions and each element's atoms, are 1.28 for Li, 3.98 for Bi and −0.88 for F. A line's dipole needn't follow from the mean Born charges, since their principal values run from −1.35 to −0.61 for F."]}, "run_times": {"this_property": ["r²SCAN DFPT Γ-point phonons, permittivity and Born charges with their ground state (8 atoms, 98 k-points, further k-points of its own for the field's response): 13 s on 16 vCPUs (AMD EPYC)."]}}